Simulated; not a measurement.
{"formula": "MoRh6Ir2", "space_group": "C2/m", "property": "relaxed structure and formation energy", "method": {"name": "r²SCAN", "program": "dft", "known_error": "On alloys and other crystals with few anions or none in our tests, it missed measured formation enthalpies by 0.05 eV per atom and volumes by 1.5% on average. Its competing phases and elements may have used any of our builds. Put on one zero, their energies agreed within 0.13 meV per atom in nine of ten, but about one magnetic run in fifty ended in another state."}, "notes": ["A learned potential took the relaxation's first steps, and DFT finished it. No distortion of lower symmetry was looked for, except any that an order of spins or orbitals brings, so the crystal may be unstable against one.", "The values with spin–orbit coupling rest on a further run, with no atom moved. All the others leave it out.", "The hull is built from a list of measured and predicted phases of these elements, in the same method. Most of those were relaxed by a learned potential and then loosely by DFT, which in a few left the potential's cell as it was.", "In our tests the cohesive energies of 22 transition metals missed by 0.4 eV per atom on average, and a compound carries its elements' errors in proportion.", "The states at the Fermi level are averaged over about 0.1 eV.", "A label such as Rh1 counts that element's sites, in the structure's order.", "The formation energy is relative to bcc Mo, fcc Rh and fcc Ir.", "Our list of phases has no other structure of this formula, so none was compared."], "values": {"formation_energy_eV_per_atom": -0.122, "energy_above_hull_meV_per_atom": 31, "cohesive_energy_eV_per_atom": 5.96, "band_gap_eV": 0.0, "states_at_fermi_level_per_eV_per_atom": 0.91, "unenhanced_sommerfeld_coefficient_mJ_per_K2_per_mol_of_atoms": 2.14, "density_g_per_cm3": 14.48, "volume_Å3_per_atom": 13.99, "magnetic_order": "none", "formation_energy_with_spin_orbit_eV_per_atom": -0.128, "band_gap_with_spin_orbit_eV": 0.0, "states_at_fermi_level_with_spin_orbit_per_eV_per_atom": 0.91, "dimensions_of_bonding": 3, "is_polar": false, "nearest_neighbours_Å": {"Rh–Rh": 2.66, "Mo–Rh": 2.67, "Rh–Ir": 2.67}, "neighbours": {"Mo": "8 Rh (2 at 2.67, 4 at 2.70 and 2 at 2.71 Å) and 4 Ir at 2.69 Å [cuboctahedron]", "Rh1": "1 Mo at 2.67 Å, 3 Ir (2 at 2.67 and 1 at 2.72 Å) and 8 Rh at 2.69 to 2.79 Å [cuboctahedron]", "Rh2": "5 Rh (2 at 2.68, 2 at 2.69 and 1 at 2.76 Å), 4 Ir (1 at 2.68, 1 at 2.70 and 2 at 2.73 Å) and 3 Mo (2 at 2.70 and 1 at 2.71 Å) [cuboctahedron]", "Rh3": "9 Rh at 2.66 to 2.76 Å and 3 Ir (1 at 2.67 and 2 at 2.73 Å) [cuboctahedron]", "Ir": "10 Rh at 2.67 to 2.73 Å and 2 Mo at 2.69 Å [cuboctahedron]"}, "shortest_distances_of_other_pairs_Å": {"Ir–Ir": 3.8, "Mo–Mo": 3.82}, "lowest_mixture_of_other_formulas": [{"formula": "MoRh8", "space_group": "I4/mmm", "share_of_atoms": 0.5, "formation_energy_eV_per_atom": -0.137, "structure_is_from": "OQMD"}, {"formula": "Rh4Ir", "space_group": "I4/m", "share_of_atoms": 0.278, "formation_energy_eV_per_atom": -0.018, "structure_is_from": "Alexandria"}, {"formula": "MoIr3", "space_group": "P6_3/mmc", "share_of_atoms": 0.222, "formation_energy_eV_per_atom": -0.36, "structure_is_from": "the Materials Project"}], "energy_above_that_mixture_meV_per_atom": 31}, "structure": {"cell": {"a": 8.571, "b": 3.818, "c": 8.12, "beta": 108.63}, "sites": [["Mo", "2a", 0, 0, 0], ["Rh", "4i", 0.0007, 0, 0.672], ["Rh", "4i", 0.3334, 0, 0.1088], ["Rh", "4i", 0.336, 0, 0.4493], ["Ir", "4i", 0.3361, 0, 0.7776]], "relaxed_in": "r²SCAN", "before_relaxation": {"source": "a calculated one from the Alexandria database", "space_group": "C2/m", "cell": {"a": 8.653, "b": 3.857, "c": 8.195, "beta": 108.66}, "sites": [["Mo", "2a", 0, 0, 0], ["Rh", "4i", 0.0008, 0, 0.6723], ["Rh", "4i", 0.3332, 0, 0.1088], ["Rh", "4i", 0.3357, 0, 0.449], ["Ir", "4i", 0.3361, 0, 0.778]]}}, "notes_on_the_results": {"notes": ["No lower state came from starting with parallel or opposed spins."]}, "run_times": {"relaxation_and_ground_state": ["The learned potential PET-MAD, first guess at the structure, which DFT may not use (9 atoms): 14 s on 4 vCPUs (AMD EPYC).", "r²SCAN single point, 18 runs (9 atoms): from 12 s (288 k-points, light settings) to 38 s (240 k-points, spin-polarised, light settings) on 4 vCPUs (AMD EPYC), summing to 7.6 min.", "r²SCAN single point, 5 runs: from 12 s (9 atoms, 675 k-points) to 27 s (18 atoms, 144 k-points, spin-polarised, light settings) on 16 vCPUs (AMD EPYC), summing to 1.7 min.", "r²SCAN relaxation, 2 runs (9 atoms): 14 s (300 k-points, 5 steps) and 19 s (675 k-points, 4 steps) on 16 vCPUs (AMD EPYC).", "r²SCAN single point with band energies (9 atoms, 400 k-points, bands at 482 k-points): 14 s on 16 vCPUs (AMD EPYC).", "r²SCAN single point with density of states (9 atoms, 144 k-points, 1,152-point k-mesh for the density of states): 11 s on 16 vCPUs (AMD EPYC).", "r²SCAN+SOC single point with density of states (9 atoms, 144 k-points, 1,152-point k-mesh for the density of states): 57 s on 16 vCPUs (AMD EPYC).", "Together these used 89 vCPU-minutes."]}}